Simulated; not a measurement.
{"film": "organosilicate glass (SiCOH) with one methyl group to three Si", "guest": "Ag", "charge": "0", "method": "Plane-wave PAW DFT in our DFT code, at Γ, in fixed periodic cells with one added atom of the guest. Many starts were proposed by a learned potential, and r²SCAN found every structure here, with a cutoff of 330 eV, coarse grids and a held total spin. Energies are single points at those structures, with a free spin and the program's search for lower electronic states, in r²SCAN, r²SCAN+rVV10 and PBEsol at 570 eV, and in HSE06 and DD-PBE0 at 510 eV. (The cutoffs are smooth, and the program's warnings quote their upper ends, 10% higher.) Another method may prefer another site, spin or path than r²SCAN's. DD-PBE0 is PBE0 with 1/ε∞ of exact exchange, here 0.48. A full shell with a wide gap was tested for a magnetic state only in r²SCAN. There is no spin–orbit coupling, and no thermal or zero-point term. A cell's highest filled and lowest empty Kohn–Sham levels are given where they lie at the guest, shifted for its images, which can put them outside the gap.", "cells": "The film is modelled by 5 periodic cells, with no surface, which were chosen from 12 for a low energy and a wide gap. Each was built from chosen groups, with no dangling bond, by Wooten, Winer and Weaire's bond switching on our own rough springs, at a chosen 1.72 g/cm³, so its chemistry is assumed, and a deposited film has more defects. The learned potential PET-MAD-S 1.6 then relaxed each, with or without a brief anneal, and kept whichever of 60 or more local disturbances lowered it, and r²SCAN+rVV10 relaxed it to zero stress. This record uses 3 of them.", "check_against_measurements": "This film and charge haven't been checked. In the method's main check, which it missed, singly charged ions' barriers in SiO₂ and As₂Se₃ were about a quarter too low. Six looser comparisons were from 56% too low to 31% too high, and four disputed or doubtful measurements were missed by factors of 2 to 9.", "known_errors": "Cells' barriers scatter by a median 21% of their mean. A missed chain leaves a barrier too high, and a missed site too low. Searched twice as hard from another seed, 11 barriers under 2.8 eV moved by a mean of 7% (37% at worst). Higher ones are usually too high: 11 moved by a mean of 12% (39% at worst), mostly downwards. The RPA, at r²SCAN's structures, differed from 113 full shells' barriers by a mean of 4%, and VASP's r²SCAN from 14 barriers by 1%. In cells four times as large, 9 barriers at charge +1 moved by a mean of 1.4%, and 3 other saddles weren't found again. Real films have rarer and deeper traps, and other defects, than a few small cells do.", "film_alone": {"atoms_in_a_cell": {"Si": 30, "C": 10, "O": 55, "H": 30}, "density_g_per_cm3": 1.79, "r²SCAN_permittivity_at_Γ_as_a_median_of_three_cells": {"static": 3.27, "optical": 2.07}, "gap_at_Γ_eV": {"r²SCAN": 6.36, "r²SCAN+rVV10": 6.22, "PBEsol": 5.68, "HSE06": 7.25, "DD-PBE0": 10.12}}, "definitions": "A cell's barrier is the highest top on the lowest chain of hops found that takes the guest from its lowest site to a site at least 10 Å away, and counts from the lowest site. The search, in r²SCAN, pulled the guest from the low sites in many directions, ran elastic bands between some of them, converged the saddles that mattered, and relaxed to both sides of each. The other methods were run only at the first site and r²SCAN's one or two highest tops, so they can miss their own highest. It's that atom's own barrier, with no field and no other defect. The charge is the whole cell's, and the barrier has no correction for its images. The film's strain energy is that of its atoms as they stand, with the guest taken away, over the untouched film. Its lasting change compares the last site with the first, each emptied and relaxed. Two of the film's atoms count as bonded up to 0.33 Å over their covalent radii's sum, unless both are Si, Ge, B or P and they share two or more N, O or C neighbours. A bond is listed as broken or made only if their distance also changes by over 0.5 Å, and a metal's contacts with metals, Si or Ge aren't listed.", "this_charge's_mean_energy_over_the_stablest_at_mid-gap_eV": {"r²SCAN": 0.64, "HSE06": 0.77}, "mean_barrier_eV": {"r²SCAN": 0.42, "r²SCAN+rVV10": 0.42, "PBEsol": 0.33, "HSE06": 0.5, "DD-PBE0": 0.53}, "methods_spread_percent_of_r²SCAN's": 48, "methods_agree_on_the_cells'_order": true, "rates": {"about": "log₁₀ of the rate a second of such a move, from each method's mean barrier, with an assumed prefactor of 10¹³ a second, no field, and the film and the charge unchanged. An error of 0.2 eV is 1.5 powers of ten at 400 °C.", "100 °C": {"r²SCAN": 7.3, "r²SCAN+rVV10": 7.3, "PBEsol": 8.5, "HSE06": 6.2, "DD-PBE0": 5.8, "r²SCAN's_slowest_and_fastest_cells": [5.4, 9.8]}, "400 °C": {"r²SCAN": 9.9, "r²SCAN+rVV10": 9.9, "PBEsol": 10.5, "HSE06": 9.3, "DD-PBE0": 9.0, "r²SCAN's_slowest_and_fastest_cells": [8.8, 11.2]}}, "by_cell": {"cell 1": {"search": "146 pulls and 4 bands met 29 sites and 16 converged saddles, in 5,593 force calls, of which the last 3,920 gained little or nothing.", "barrier_eV": {"r²SCAN": 0.46, "r²SCAN+rVV10": 0.46, "PBEsol": 0.37, "HSE06": 0.53, "DD-PBE0": 0.57}, "r²SCAN": {"lowest_site": {"film's_bonds_changed": "none", "neighbours_Å": "none (the nearest is H at 2.81)", "guest's_Bader_charge_e": 0.09, "cell's_moment_μB": 1.0, "guest's_Hirshfeld_moment_μB": 0.68, "highest_filled_level": {"over_the_film's_valence_edge_eV": 3.52, "share_on_the_guest": 0.61}, "lowest_empty_level": {"over_the_film's_valence_edge_eV": 4.61, "share_on_the_guest": 0.57}, "film's_strain_energy_eV": 0.01, "atoms_within_3.6_Å_of_the_guest_xyz": "H 1.23 2.05 -1.46; H -2.40 0.37 -1.46; O -2.35 0.84 1.53; H 2.91 -0.95 -0.07; H 2.54 0.82 1.61; O -0.22 1.01 2.99; O 0.83 -3.20 -0.01; O -1.76 -2.78 0.56"}, "highest_top": {"distance_from_the_lowest_site_Å": 6.4, "film's_bonds_changed_since_then": "none", "neighbours_Å": "none (the nearest is H at 2.46)", "guest's_Bader_charge_e": 0.1, "cell's_moment_μB": 1.0, "guest's_Hirshfeld_moment_μB": 0.62, "highest_filled_level": {"over_the_film's_valence_edge_eV": 3.98, "share_on_the_guest": 0.56}, "lowest_empty_level": {"over_the_film's_valence_edge_eV": 4.96, "share_on_the_guest": 0.51}, "film's_strain_energy_eV": 0.24, "atoms_within_3.6_Å_of_the_guest_xyz": "H 0.90 2.28 -0.18; H -0.79 -2.13 1.18; H 0.84 -1.77 1.76; O -1.62 -0.25 -2.17; C -0.09 -2.30 2.00; H 2.18 1.92 0.99; C 1.97 2.37 0.02; H -0.11 2.49 1.91; O -0.26 1.93 -2.74; Si -1.74 1.29 -2.69; Si -2.70 -1.37 -1.69; O -1.99 -2.66 -1.01; O 3.27 0.02 -1.20"}, "hops": [{"top_eV": 0.46, "neighbours_at_the_top_Å": "none (the nearest is H at 2.46)", "next_site_eV": 0.26, "neighbours_there_Å": "O 2.61", "guest_moves_Å": 9.0, "film's_largest_move_Å": 0.6, "lesser_sites_passed": 3}, {"top_eV": 0.41, "neighbours_at_the_top_Å": "none (the nearest is H at 2.42)", "next_site_eV": 0.05, "neighbours_there_Å": "none (the nearest is H at 2.69)", "guest_moves_Å": 5.5, "film's_largest_move_Å": 0.7}], "film's_bonds_changed_at_the_end": "none", "lasting_change_in_the_film_eV": 0.0}}, "cell 2": {"search": "169 pulls and 4 bands met 22 sites and 7 converged saddles, in 4,069 force calls, until nothing was left to try.", "barrier_eV": {"r²SCAN": 0.24, "r²SCAN+rVV10": 0.28, "PBEsol": 0.14, "HSE06": 0.21, "DD-PBE0": 0.24}, "r²SCAN": {"lowest_site": {"film's_bonds_changed": "none", "neighbours_Å": "none (the nearest is O at 2.72)", "guest's_Bader_charge_e": 0.08, "cell's_moment_μB": 1.0, "guest's_Hirshfeld_moment_μB": 0.69, "highest_filled_level": {"over_the_film's_valence_edge_eV": 3.61, "share_on_the_guest": 0.62}, "lowest_empty_level": {"over_the_film's_valence_edge_eV": 4.73, "share_on_the_guest": 0.57}, "film's_strain_energy_eV": 0.01, "atoms_within_3.6_Å_of_the_guest_xyz": "O 0.36 2.00 1.80; H -2.19 -0.48 -1.64; H 2.36 -1.79 -0.15; O 2.32 0.33 2.09; H -2.92 -1.49 0.76; H -0.57 -0.69 -3.35; H 0.70 -1.81 -2.88; Si 1.63 1.62 2.76"}, "highest_top": {"distance_from_the_lowest_site_Å": 3.2, "film's_bonds_changed_since_then": "none", "neighbours_Å": "H 2.28", "guest's_Bader_charge_e": 0.07, "cell's_moment_μB": 1.0, "guest's_Hirshfeld_moment_μB": 0.67, "highest_filled_level": {"over_the_film's_valence_edge_eV": 3.35, "share_on_the_guest": 0.55}, "lowest_empty_level": {"over_the_film's_valence_edge_eV": 4.41, "share_on_the_guest": 0.52}, "film's_strain_energy_eV": 0.06, "atoms_within_3.6_Å_of_the_guest_xyz": "H -0.40 -1.82 1.31; H 1.81 0.89 -1.46; H -1.19 2.28 -0.22; H 0.48 1.99 -1.90; C 1.35 1.45 -2.28; H -1.91 1.14 2.20; H -1.10 -0.21 2.99; H 1.01 0.73 -3.03; H 0.73 -2.07 -2.51; C -0.51 -2.74 1.90; C -2.19 2.51 -0.62; H -2.89 1.81 -0.17"}, "hops": [{"top_eV": 0.24, "neighbours_at_the_top_Å": "H 2.28", "next_site_eV": 0.03, "neighbours_there_Å": "none (the nearest is H at 2.79)", "guest_moves_Å": 6.3, "film's_largest_move_Å": 0.1}, {"top_eV": 0.22, "neighbours_at_the_top_Å": "H 2.26", "next_site_eV": 0.2, "neighbours_there_Å": "none (the nearest is H at 2.49)", "guest_moves_Å": 7.2, "film's_largest_move_Å": 0.4, "lesser_sites_passed": 2}], "film's_bonds_changed_at_the_end": "none", "lasting_change_in_the_film_eV": 0.0}}, "cell 3": {"search": "108 pulls and 3 bands met 22 sites and 7 converged saddles, in 3,967 force calls, of which the last 3,620 gained little or nothing.", "barrier_eV": {"r²SCAN": 0.56, "r²SCAN+rVV10": 0.52, "PBEsol": 0.46, "HSE06": 0.74, "DD-PBE0": 0.77}, "r²SCAN": {"lowest_site": {"film's_bonds_changed": "none", "neighbours_Å": "none (the nearest is O at 3.10)", "guest's_Bader_charge_e": 0.08, "cell's_moment_μB": 1.0, "guest's_Hirshfeld_moment_μB": 0.72, "highest_filled_level": {"over_the_film's_valence_edge_eV": 3.59, "share_on_the_guest": 0.68}, "lowest_empty_level": {"over_the_film's_valence_edge_eV": 4.71, "share_on_the_guest": 0.63}, "film's_strain_energy_eV": 0.01, "atoms_within_3.6_Å_of_the_guest_xyz": "O -0.51 1.47 2.68; O -2.66 0.92 1.31; H 1.45 -1.96 2.03; H 2.73 -1.47 0.92; H -2.46 -2.12 0.68; O 2.27 -0.17 -2.53; O 1.39 2.28 -2.23; H -1.18 -1.55 2.91; O 2.06 1.04 2.71; O 0.19 3.59 -0.16"}, "highest_top": {"distance_from_the_lowest_site_Å": 7.0, "film's_bonds_changed_since_then": "none", "neighbours_Å": "O 2.58, O 2.62", "guest's_Bader_charge_e": 0.13, "cell's_moment_μB": 1.0, "guest's_Hirshfeld_moment_μB": 0.59, "highest_filled_level": {"over_the_film's_valence_edge_eV": 4.63, "share_on_the_guest": 0.56}, "lowest_empty_level": {"over_the_film's_valence_edge_eV": 5.47, "share_on_the_guest": 0.47}, "film's_strain_energy_eV": 0.23, "atoms_within_3.6_Å_of_the_guest_xyz": "O 0.54 -1.65 1.90; O 0.79 1.71 -1.82; H -0.47 0.57 2.68; O -1.91 -1.98 0.84; O -1.86 1.76 -1.48; Si -0.77 -2.61 1.80; Si -0.55 2.63 -1.86; H -2.14 -1.23 -2.22; Si 2.29 1.28 -2.18"}, "hops": [{"top_eV": 0.56, "neighbours_at_the_top_Å": "O 2.58, O 2.62", "next_site_eV": 0.14, "neighbours_there_Å": "O 2.70", "guest_moves_Å": 9.4, "film's_largest_move_Å": 0.3, "lesser_sites_passed": 1}, {"top_eV": 0.56, "neighbours_at_the_top_Å": "O 2.57", "next_site_eV": 0.45, "neighbours_there_Å": "O 2.68", "guest_moves_Å": 5.3, "film's_largest_move_Å": 1.2}], "film's_bonds_changed_at_the_end": "none", "lasting_change_in_the_film_eV": 0.0}}}, "doubts": ["Some of these results are doubtful; see the notes after them."], "notes_on_the_results": {"doubts": ["In cell 1 a clearly lower chain goes 9.5 Å, so the barrier depends much on the distance that is asked."]}, "run_times": ["further relaxations at one charge, in r²SCAN at the searches' cutoff, in our DFT code, 3 runs (126 atoms): 64 to 77 s each on one H100.", "a stretch of the search for hops, in r²SCAN at the searches' cutoff, in our DFT code, 3 runs (126 atoms): 727 to 997 s each on one H100.", "single points in r²SCAN, with the search for lower states, in our DFT code, 6 runs (125 to 126 atoms): 144 to 411 s each on 8 vCPUs (AMD EPYC 9755).", "single points in r²SCAN, then r²SCAN+rVV10, then PBEsol, with the search for lower states, in our DFT code, 9 runs (126 atoms): 156 to 242 s each on 8 vCPUs (AMD EPYC 9755).", "single points in HSE06, then DD-PBE0, with the search for lower states, in our DFT code, 9 runs (126 atoms): 24 to 33 s each on one H100.", "relaxations of the film with the guest taken out, in r²SCAN at the searches' cutoff, in our DFT code, 3 runs (125 atoms): 79 to 163 s each on 4 vCPUs (AMD EPYC 9755)."]}